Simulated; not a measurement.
{"material": "amorphous Ti₀.₆Ca₀.₄O₁.₆ on monolayer WSe₂", "family": "amorphous insulators on monolayer channels", "design": {"channel": "WSe2", "host": "Ti", "guest": "Ca", "share": 0.4, "nitrogen": 0}, "what": "one cell of amorphous Ti₀.₆Ca₀.₄O₁.₆", "formula": "Ca16Ti24O64", "method": "Quenched from the melt with the learned potential PET-MAD, which also gave the vibrations, and relaxed with its cell in r²SCAN (our DFT code). The gap with vibrations is from one snapshot, so its difference from the gap at rest is noisy. A gap is at Γ. It passes over one filled level for every 20 anions, and up to as many empty ones that are spread over fewer than ten atoms. The optical permittivity is from r²SCAN in VASP.", "check_against_measurements": {"summary": "This method failed its check, against 20 barriers for holes by photoemission on MoS₂ and WS₂ of one or more layers. A change of insulator was 1.31 eV off (root mean square), where 0.5 was allowed and predicting no change gives 1.28. The values were 1.0 eV off, and the worst, one each of TiO₂ and ZnO, 2.5 eV. Three changes of channel on silica were 0.95 eV off, against 0.57. Six conduction edges by internal photoemission were from 0.4 eV too low to 1.4 eV too high. These figures are from before hydrogen was tethered to the anions in the melt. The channel's gap, which the barrier for electrons subtracts, is unchecked, as are the density, the permittivity and the bonds.", "properties": {}}, "caveats": ["By our own rule, a cell is partly crystallised if its cations' strongest Bragg peak is over half a perfect crystal's. Glassy ones have 0.15 to 0.4 of it, and some lie between.", "The hybrid's gaps of these glasses can miss those of real films by about 2 eV either way. Silica's is 9.9 eV against a measured 8.9 (Afanas'ev and Stesmans, 2000)."], "quench_ps": 14.1, "partly_crystallised": false, "density_g_cm3": 3.072, "optical_permittivity_zz": 3.602, "gap_ev": {"r2scan": 3.58, "hse06": 4.795, "dielectric_dependent_pbe0": 5.834, "dielectric_dependent_pbe0_with_vibrations": 5.653}, "cations": {"Ca": {"anions_around": 6.0, "median_bond_angstrom": 2.377}, "Ti": {"anions_around": 5.083, "median_bond_angstrom": 1.903}}, "largest_force_left_ev_angstrom": 0.044, "structure_from_learned_potential": {"lattice_angstrom": [[11.489, 0.0, 0.0], [0.0, 11.489, 0.0], [0.0, 0.0, 11.489]], "sites_fractional": [["O", 0.9403, 0.0431, 0.4538], ["Ca", 0.1167, 0.7147, 0.3513], ["Ti", 0.9564, 0.1542, 0.3329], ["Ca", 0.0881, 0.9638, 0.1431], ["O", 0.6206, 0.0925, 0.1579], ["O", 0.5206, 0.0591, 0.6536], ["O", 0.1935, 0.7918, 0.1663], ["Ca", 0.2703, 0.7471, 0.6673], ["Ca", 0.1416, 0.6872, 0.0005], ["Ti", 0.4838, 0.3989, 0.6203], ["O", 0.1892, 0.3504, 0.2012], ["O", 0.0459, 0.5176, 0.0266], ["Ca", 0.7389, 0.3141, 0.4947], ["Ti", 0.8857, 0.876, 0.4251], ["O", 0.7067, 0.5746, 0.4208], ["O", 0.7352, 0.1177, 0.556], ["O", 0.0333, 0.8923, 0.3455], ["O", 0.3447, 0.9247, 0.7563], ["Ti", 0.3962, 0.8106, 0.8846], ["O", 0.9075, 0.3045, 0.3633], ["Ti", 0.4261, 0.0582, 0.7839], ["Ca", 0.7637, 0.9464, 0.1543], ["O", 0.3284, 0.3519, 0.596], ["O", 0.4794, 0.0364, 0.3893], ["O", 0.7348, 0.6941, 0.6569], ["Ti", 0.4883, 0.3297, 0.9301], ["O", 0.4673, 0.9816, 0.9429], ["Ti", 0.981, 0.5145, 0.8846], ["O", 0.4412, 0.5228, 0.4909], ["Ca", 0.592, 0.504, 0.2615], ["O", 0.6426, 0.2658, 0.029], ["O", 0.2776, 0.589, 0.1362], ["Ti", 0.105, 0.972, 0.4974], ["O", 0.4882, 0.7283, 0.797], ["O", 0.2892, 0.0918, 0.2204], ["O", 0.6604, 0.3037, 0.2907], ["O", 0.3361, 0.8133, 0.3553], ["Ca", 0.1466, 0.0234, 0.8084], ["O", 0.8199, 0.4689, 0.8916], ["O", 0.0505, 0.3992, 0.8048], ["O", 0.4602, 0.6534, 0.2721], ["Ti", 0.0027, 0.3358, 0.5038], ["Ti", 0.6612, 0.1668, 0.6957], ["O", 0.935, 0.2385, 0.6071], ["Ti", 0.7313, 0.421, 0.0185], ["O", 0.7267, 0.5266, 0.1238], ["Ca", 0.8941, 0.2789, 0.8006], ["O", 0.9477, 0.9301, 0.7812], ["O", 0.5958, 0.5164, 0.6526], ["Ca", 0.3704, 0.1621, 0.5403], ["O", 0.5558, 0.1722, 0.8461], ["O", 0.2586, 0.549, 0.6872], ["Ti", 0.6367, 0.6358, 0.5579], ["O", 0.3331, 0.2565, 0.3727], ["O", 0.4175, 0.7471, 0.0345], ["O", 0.4581, 0.3658, 0.779], ["O", 0.0058, 0.6575, 0.8321], ["O", 0.9697, 0.566, 0.3054], ["O", 0.0606, 0.0521, 0.6294], ["Ca", 0.9302, 0.761, 0.6828], ["O", 0.7982, 0.0981, 0.7638], ["O", 0.2602, 0.6458, 0.4707], ["O", 0.9231, 0.7204, 0.4749], ["O", 0.5478, 0.2784, 0.5523], ["O", 0.3381, 0.3858, 0.9699], ["Ti", 0.3086, 0.4361, 0.1231], ["Ti", 0.4144, 0.6755, 0.4197], ["Ti", 0.2056, 0.222, 0.2986], ["Ti", 0.5925, 0.1001, 0.9945], ["O", 0.2467, 0.0215, 0.4452], ["O", 0.1184, 0.8352, 0.5666], ["Ca", 0.6236, 0.9524, 0.5043], ["Ti", 0.873, 0.5783, 0.4234], ["O", 0.0621, 0.1428, 0.2213], ["Ca", 0.6332, 0.601, 0.8235], ["O", 0.4407, 0.4016, 0.189], ["Ca", 0.2481, 0.3674, 0.7871], ["O", 0.1217, 0.4398, 0.5085], ["O", 0.8386, 0.3181, 0.1017], ["O", 0.9266, 0.925, 0.0398], ["Ca", 0.993, 0.415, 0.1823], ["Ti", 0.8893, 0.0081, 0.9058], ["O", 0.5796, 0.4574, 0.9503], ["Ti", 0.3537, 0.0374, 0.0687], ["O", 0.7152, 0.306, 0.706], ["O", 0.8307, 0.1098, 0.2404], ["O", 0.4065, 0.9189, 0.173], ["O", 0.3071, 0.1549, 0.7598], ["O", 0.4309, 0.1784, 0.0425], ["O", 0.7585, 0.8778, 0.344], ["Ti", 0.3568, 0.9708, 0.3266], ["O", 0.8895, 0.4599, 0.5253], ["O", 0.2523, 0.7546, 0.8614], ["O", 0.225, 0.0044, 0.996], ["Ti", 0.7322, 0.2231, 0.1792], ["Ti", 0.3496, 0.7468, 0.1729], ["Ca", 0.4796, 0.215, 0.2509], ["O", 0.9881, 0.1258, 0.9026], ["O", 0.8313, 0.9104, 0.5776], ["O", 0.098, 0.219, 0.4245], ["Ti", 0.2648, 0.4965, 0.5455], ["O", 0.5274, 0.7516, 0.5102], ["O", 0.7235, 0.0191, 0.9668], ["Ti", 0.8902, 0.0558, 0.6297]]}, "structure_after_r2scan": {"lattice_angstrom": [[11.391, -0.113, 0.137], [-0.113, 11.655, 0.168], [0.137, 0.168, 11.464]], "sites_fractional": [["O", 0.9388, 0.0478, 0.4425], ["Ca", 0.1185, 0.7204, 0.3661], ["Ti", 0.9554, 0.1609, 0.3236], ["Ca", 0.0891, 0.9599, 0.1557], ["O", 0.6176, 0.0978, 0.1531], ["O", 0.5165, 0.0553, 0.6507], ["O", 0.1938, 0.7864, 0.1754], ["Ca", 0.2132, 0.7139, 0.6994], ["Ca", 0.1456, 0.6859, 0.0135], ["Ti", 0.4817, 0.3968, 0.6234], ["O", 0.1886, 0.3567, 0.1981], ["O", 0.0415, 0.5244, 0.0126], ["Ca", 0.7369, 0.3208, 0.4816], ["Ti", 0.8833, 0.8785, 0.4293], ["O", 0.7042, 0.571, 0.4164], ["O", 0.7313, 0.1271, 0.542], ["O", 0.0395, 0.8954, 0.3553], ["O", 0.34, 0.9177, 0.7748], ["Ti", 0.4109, 0.8057, 0.8897], ["O", 0.9113, 0.3127, 0.3517], ["Ti", 0.4235, 0.0517, 0.7845], ["Ca", 0.7489, 0.9501, 0.1649], ["O", 0.3275, 0.3464, 0.5944], ["O", 0.4801, 0.039, 0.3891], ["O", 0.7396, 0.6862, 0.6467], ["Ti", 0.4888, 0.3269, 0.9323], ["O", 0.4677, 0.9843, 0.9484], ["Ti", 0.9902, 0.514, 0.8664], ["O", 0.4385, 0.5261, 0.4943], ["Ca", 0.587, 0.5107, 0.2571], ["O", 0.6485, 0.2658, 0.0173], ["O", 0.2836, 0.5916, 0.1293], ["Ti", 0.1003, 0.9727, 0.5017], ["O", 0.5234, 0.7434, 0.8124], ["O", 0.2924, 0.0956, 0.2229], ["O", 0.6597, 0.3078, 0.2811], ["O", 0.334, 0.817, 0.3649], ["Ca", 0.141, 0.0173, 0.8103], ["O", 0.824, 0.4833, 0.8813], ["O", 0.0499, 0.3869, 0.8072], ["O", 0.4526, 0.6555, 0.2814], ["Ti", 0.0042, 0.3415, 0.4913], ["Ti", 0.6576, 0.1706, 0.6902], ["O", 0.934, 0.2433, 0.5989], ["Ti", 0.7338, 0.4264, 0.0104], ["O", 0.7236, 0.5293, 0.1143], ["Ca", 0.8946, 0.2673, 0.8028], ["O", 0.9624, 0.8958, 0.8272], ["O", 0.5893, 0.517, 0.6567], ["Ca", 0.3725, 0.163, 0.5391], ["O", 0.5589, 0.1658, 0.8392], ["O", 0.2555, 0.5273, 0.6956], ["Ti", 0.6349, 0.6319, 0.5543], ["O", 0.3341, 0.2586, 0.3691], ["O", 0.4372, 0.7575, 0.047], ["O", 0.4562, 0.3545, 0.7792], ["O", 0.0343, 0.6459, 0.7905], ["O", 0.9687, 0.5755, 0.3004], ["O", 0.0441, 0.0485, 0.6327], ["Ca", 0.9238, 0.7718, 0.685], ["O", 0.7962, 0.0915, 0.7487], ["O", 0.2566, 0.6501, 0.4921], ["O", 0.9213, 0.7235, 0.4739], ["O", 0.5505, 0.2793, 0.5579], ["O", 0.3375, 0.3845, 0.9685], ["Ti", 0.3112, 0.4412, 0.1174], ["Ti", 0.4093, 0.6835, 0.4312], ["Ti", 0.2068, 0.2267, 0.2938], ["Ti", 0.5947, 0.0984, 0.9888], ["O", 0.2457, 0.0244, 0.4526], ["O", 0.1082, 0.8384, 0.577], ["Ca", 0.6195, 0.952, 0.5077], ["Ti", 0.8714, 0.5836, 0.421], ["O", 0.0664, 0.1435, 0.2168], ["Ca", 0.6473, 0.6009, 0.8193], ["O", 0.4441, 0.4035, 0.1803], ["Ca", 0.247, 0.3479, 0.7902], ["O", 0.1252, 0.4437, 0.4955], ["O", 0.8419, 0.3261, 0.0917], ["O", 0.9201, 0.9312, 0.0678], ["Ca", 0.9917, 0.4266, 0.1773], ["Ti", 0.8918, 0.9931, 0.9218], ["O", 0.5817, 0.4549, 0.9425], ["Ti", 0.3524, 0.0388, 0.0697], ["O", 0.7204, 0.3041, 0.7045], ["O", 0.8268, 0.1183, 0.2369], ["O", 0.3997, 0.9227, 0.1778], ["O", 0.3043, 0.1451, 0.7561], ["O", 0.4323, 0.1814, 0.0368], ["O", 0.7544, 0.8806, 0.3512], ["Ti", 0.3548, 0.9741, 0.3319], ["O", 0.8899, 0.4607, 0.5168], ["O", 0.277, 0.7232, 0.8781], ["O", 0.2223, 0.0036, 0.0014], ["Ti", 0.7319, 0.2283, 0.1702], ["Ti", 0.3539, 0.7489, 0.1785], ["Ca", 0.4787, 0.2172, 0.244], ["O", 0.9856, 0.1159, 0.8992], ["O", 0.8304, 0.9168, 0.5786], ["O", 0.0965, 0.2237, 0.4183], ["Ti", 0.267, 0.4932, 0.5493], ["O", 0.5332, 0.7512, 0.5102], ["O", 0.7226, 0.0132, 0.9664], ["Ti", 0.8796, 0.0768, 0.6089]]}, "run_times": ["r²SCAN and HSE06 on the channel in our DFT code, 2 runs (3 to 12 atoms): 24 to 45 s each on 16 vCPUs (AMD EPYC, Intel Xeon).", "melt, quench and vibrations of the glass with PET-MAD, 6 runs (104 atoms): 1,650 to 1,858 s each on 4 vCPUs (AMD EPYC).", "r²SCAN relaxation of the glass in our DFT code, 6 runs (104 atoms): 216 to 1,390 s each on 16 vCPUs (AMD EPYC, Intel Xeon).", "levels of the glass in our DFT code, once with HSE06 and twice with dielectric-dependent PBE0, 6 runs (104 atoms): 281 to 527 s each on 16 vCPUs (AMD EPYC, Intel Xeon).", "melt and quench of the film with PET-MAD, 16 runs (142 atoms): 1,912 to 2,545 s each on 4 vCPUs (AMD EPYC).", "relaxation of the sheet on the film with PET-MAD and D3, 16 runs (178 atoms): 501 to 804 s each on 4 vCPUs (AMD EPYC).", "r²SCAN+rVV10 relaxation of the stack in our DFT code, 16 runs (178 atoms): 92 to 715 s each on 16 vCPUs (AMD EPYC, Intel Xeon)."]}